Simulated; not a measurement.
{"formula": "Li4BiNiO6", "space_group": "C2", "property": "band gap", "method": {"name": "HSE06, without phonons or spin–orbit coupling", "program": "dft", "known_error": "In our tests on 44 magnetic insulators of 3d metals, HSE06 missed the measured gap, mostly an edge of absorption, by 0.7 eV on average, and was usually too wide."}, "notes": ["Whether the gap is direct is judged in the zone of the magnetic cell, which is twice as large as the crystal's primitive cell and folds its bands.", "Spin–orbit coupling, which is left out, may narrow this gap.", "In our tests on 266 insulators with bismuth, it took 0.45 eV off the gap in the median, and up to 1.7.", "HSE06 with spin–orbit coupling isn't set up here for magnets.", "The remaining notes are on the crystal's structure and ground state.", "r²SCAN+U can choose the wrong magnetic order, or give one to a crystal that really has none."], "caution": "The crystal's structure or ground state is in some doubt; see the notes after the results.", "structure": {"cell": {"a": 5.133, "b": 9.134, "c": 5.103, "beta": 107.76}, "sites": [["Li", "2a", 0, 0, 0], ["Li", "2a", 0, 0.3136, 0], ["Li", "2a", 0, 0.6878, 0], ["Li", "2b", 0, 0.1636, 0.5], ["Bi", "2b", 0, 0.4997, 0.5], ["Ni", "2b", 0, 0.8293, 0.5], ["O", "4c", 0.2313, 0.8321, 0.277], ["O", "4c", 0.2328, 0.6664, 0.7418], ["O", "4c", 0.2428, 0.9802, 0.7416]], "relaxed_in": "r²SCAN+U (U = 2.4 eV on Ni)", "starting_structure": "a calculated one from the Open Quantum Materials Database"}, "values": {"band_gap_eV": 2.25, "gap_type": "indirect", "least_direct_gap_eV": 2.38, "band_gap_with_spin_orbit_eV": null, "sizes_of_the_largest_moments_within_atomic_spheres_μB": {"Ni": 0.88}}, "ground_state": {"method": "r²SCAN+U", "program": "dft", "energy_above_hull_meV_per_atom": 6, "band_gap_eV": 0.81, "band_gap_with_spin_orbit_eV": 0.81, "magnetic_order": "antiferromagnetic", "kind_of_order_is_decided_in_this_method": false}, "notes_on_the_results": {"notes": ["The remaining notes are on the crystal's structure and ground state.", "The magnetic order is undecided, since the lowest states are too close to rank with confidence.", "The gap depends on the order: in r²SCAN+U and on the same k-points, another state, with a net moment of 1.0 μB per formula unit, has a gap that is 0.26 eV narrower."]}, "run_times": {"this_property": ["HSE06 single point with band energies (24 atoms, 32 k-points, bands at 6 k-points, spin-polarised): 61 s on 16 vCPUs (AMD EPYC)."]}}